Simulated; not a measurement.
{"material": "Y₅Sn₃ on 3C-SiC(110)", "family": "contacts to silicon carbide", "design": {"semiconductor": "3C-SiC", "face": "(110)", "contact": "Y5Sn3"}, "name": "Y₅Sn₃ on 3C-SiC(110)", "semiconductor": "3C-SiC", "semiconductor_face": "(110)", "contact": "Y5Sn3", "contact_structure": "relaxed from COD 1527516", "contact_space_group": "P6_3/mcm", "spin": "none, so any magnetic order is left out", "terminating_element": null, "segregated_element": null, "method": "Periodic cells of alternating semiconductor and contact, each with two interfaces and its own orientation of the contact, which takes the strain. The learned potential PET-MAD chose each cell's endings and arrangement. Our DFT code then relaxed all but the semiconductor's middle in r²SCAN (PAW, 480 eV). A barrier joins r²SCAN's Fermi level to the bulk's HSE06 band edges through the electrostatic potential in that middle, with spin–orbit coupling in the valence edge. It and the interface energy are means of the cell's two interfaces. The interface energy is against the bulk semiconductor and the strained contact, whose strain energy is the learned potential's, at the chemical potentials given, which are in the middle of any range that is left free, and against the pure element for any added atoms. That with no reservoir has each cell at the potentials that favour it least, of those that the two crystals allow. A relaxation has settled once its forces are under 0.12 eV/Å and the next step promises under 0.03 eV, or once they are under 0.35 eV/Å and two steps have gained under 0.03 eV.", "check_against_measurements": {"summary": "This method failed its comparison with measurements on such contacts. Against 8 published barriers of cleanly laid or reacted contacts on bare 6H-SiC, it was 0.39 eV off (root mean square), and 0.18 eV too high on average. Seven more, on oxygen-covered 3C-SiC, were 0.71 eV too low. Over all 15, the difference between two contacts was 0.51 eV off, which is worse than the 0.41 eV of predicting none, and had the right sign in only 12 of 23 pairs that differ by 0.2 eV or more. Most compounds, and interface energies, are unchecked. The calculated gaps are 0.11 to 0.14 eV under the measured ones in Hara's thesis (Kyoto University). So these values are this method's, and aren't known to be a real contact's.", "properties": {}}, "notes": ["with one cell, the barrier is that of the arrangement found, and another search could give a different one", "every interface is clean and at 0 K; the search lets the outer 3 to 4 Å of each crystal mix, which for a reactive metal can take up most or all of the contact, as that may be only 11 Å thick", "the search is short and can miss the lowest arrangement, and the barriers have no image lowering or band bending", "the k-mesh is shifted to leave out the zone's centre, so states at a band's very edge aren't sampled; a negative barrier means that the Fermi level lies in the band, and its size is rough", "VASP supplied the band edges' small steps from the k-mesh to the true extrema, and the spin–orbit shift"], "electron_barrier_eV": 0.79, "hole_barrier_eV": 1.43, "hse06_band_gap_eV": 2.22, "interface_energy_J_per_m2": 1.86, "interface_energy_with_no_reservoir_J_per_m2": 2.01, "values_are": "means over the cells", "cells_without_a_result": 0, "barrier_standard_error_eV": 0.27, "barrier_standard_error_is": "from the 0.27 eV by which such a contact's cells usually scatter", "chemical_potentials_against_the_elements_eV": {"Si": -0.36, "C": -0.36, "Y": -0.75, "Sn": -1.25}, "cells": [{"contact_face": "(10-10)", "contact_strains_percent": [-2.8, -6.6], "area_angstrom2": 53.6, "formula": "C52Si52Sn10Y18", "electron_barrier_eV": 0.79, "hole_barrier_eV": 1.43, "interface_energy_J_per_m2": 1.86, "k_mesh": [4, 4, 1], "largest_force_eV_per_angstrom": 0.104, "relaxation_settled": true, "thickest_mixed_layer_angstrom": 0.0, "contact_atoms": 28, "contact_atoms_over_3.6_angstrom_from_the_semiconductors": 16, "structure_from_the_learned_potential": {"lattice_angstrom": [[6.157, 0.0, 0.0], [0.0, 8.707, 0.0], [-3.056, -0.016, 34.243]], "species": ["Sn", "Sn", "Sn", "Sn", "Y", "Y", "Y", "Y", "C", "C", "C", "C", "Si", "Si", "Si", "Si", "Si", "Si", "C", "Si", "C", "Si", "C", "C", "Si", "C", "Si", "C", "Si", "C", "Si", "C", "Si", "C", "Si", "C", "Si", "C", "Si", "C", "Si", "C", "Si", "C", "Si", "C", "Si", "C", "Si", "C", "Si", "C", "Si", "C", "Si", "C", "Si", "C", "Si", "C", "Si", "C", "Si", "C", "Si", "C", "Si", "C", "Si", "C", "Si", "C", "Si", "C", "Si", "C", "Si", "C", "Si", "C", "Si", "C", "Si", "C", "Si", "C", "Si", "C", "Si", "Si", "Si", "Si", "C", "C", "C", "C", "C", "C", "C", "Si", "C", "Si", "Si", "Si", "Si", "Si", "Si", "Si", "C", "C", "C", "C", "Y", "Y", "Y", "Y", "Sn", "Sn", "Sn", "Sn", "Y", "Y", "Y", "Y", "Sn", "Sn", "Y", "Y", "Y", "Y", "Y", "Y"], "cartesian_positions_angstrom": [[3.073, 5.603, -13.262], [-0.01, 2.32, -13.11], [-0.011, 6.532, -11.676], [3.07, 1.472, -11.603], [3.062, 7.265, -10.684], [4.602, 4.024, -10.562], [1.543, 4.028, -10.559], [-0.014, 0.643, -10.307], [-0.001, 3.234, -8.572], [3.077, 3.298, -8.526], [0.0, 7.672, -8.454], [3.076, 7.624, -8.42], [1.504, 6.603, -8.414], [4.649, 6.61, -8.414], [4.574, 2.212, -8.386], [1.584, 2.207, -8.39], [-0.0, 4.328, -6.986], [3.078, 4.365, -6.982], [1.527, 5.422, -6.944], [3.078, 8.685, -6.933], [4.63, 5.423, -6.946], [0.0, -0.0, -6.931], [4.61, 1.081, -6.905], [1.547, 1.08, -6.905], [4.623, 6.524, -5.389], [3.078, 3.281, -5.408], [4.613, 2.19, -5.378], [3.078, 7.61, -5.382], [1.535, 6.524, -5.389], [6.157, 3.269, -5.41], [1.544, 2.19, -5.378], [6.157, 7.62, -5.385], [0.0, 0.0, -3.848], [4.618, 5.442, -3.848], [0.0, 4.354, -3.848], [4.618, 1.088, -3.848], [3.079, 0.0, -3.848], [1.539, 5.442, -3.848], [3.079, 4.354, -3.848], [1.539, 1.088, -3.848], [1.539, 2.177, -2.309], [0.0, 7.619, -2.309], [1.539, 6.531, -2.309], [0.0, 3.265, -2.309], [4.618, 2.177, -2.309], [3.079, 7.619, -2.309], [4.618, 6.531, -2.309], [3.079, 3.265, -2.309], [3.079, 4.354, -0.77], [1.539, 1.088, -0.77], [3.079, 0.0, -0.77], [1.539, 5.442, -0.77], [6.157, 4.354, -0.77], [4.618, 1.088, -0.77], [6.157, 0.0, -0.77], [4.618, 5.442, -0.77], [4.618, 6.531, 0.77], [3.079, 3.265, 0.77], [4.618, 2.177, 0.77], [3.079, 7.619, 0.77], [1.539, 6.531, 0.77], [0.0, 3.265, 0.77], [1.539, 2.177, 0.77], [0.0, 7.619, 0.77], [0.0, 0.0, 2.309], [4.618, 5.442, 2.309], [0.0, 4.354, 2.309], [4.618, 1.088, 2.309], [3.079, 0.0, 2.309], [1.539, 5.442, 2.309], [3.079, 4.354, 2.309], [1.539, 1.088, 2.309], [1.539, 2.177, 3.848], [0.0, 7.619, 3.848], [1.539, 6.531, 3.848], [0.0, 3.265, 3.848], [4.618, 2.177, 3.848], [3.079, 7.619, 3.848], [4.618, 6.531, 3.848], [3.079, 3.265, 3.848], [3.079, 4.351, 5.398], [1.538, 1.089, 5.388], [3.078, -0.001, 5.388], [1.541, 5.438, 5.388], [-0.0, 4.354, 5.394], [4.619, 1.088, 5.387], [0.0, -0.006, 5.39], [4.616, 5.438, 5.39], [4.623, 2.187, 6.918], [1.534, 2.187, 6.92], [1.545, 6.52, 6.93], [4.613, 6.521, 6.932], [3.078, 7.617, 6.924], [0.0, 7.606, 6.925], [-0.0, 3.279, 6.949], [3.078, 3.265, 6.954], [4.626, 1.077, 8.444], [1.531, 1.077, 8.447], [1.55, 5.419, 8.483], [3.077, -0.004, 8.472], [4.605, 5.418, 8.488], [-0.0, 8.682, 8.478], [-0.0, 4.361, 8.524], [3.078, 4.326, 8.529], [4.665, 2.21, 9.923], [1.5, 2.204, 9.933], [1.571, 6.598, 9.953], [4.584, 6.601, 9.959], [6.154, 7.62, 9.968], [3.076, 7.664, 9.993], [0.005, 3.293, 10.065], [3.082, 3.232, 10.113], [3.097, 0.632, 11.839], [1.54, 4.018, 12.102], [4.639, 4.01, 12.1], [0.021, 7.232, 12.228], [0.018, 1.453, 13.144], [3.099, 6.518, 13.218], [3.095, 2.302, 14.648], [0.016, 5.589, 14.81], [1.571, 8.328, 15.264], [4.621, 8.324, 15.266], [3.096, 4.991, 15.978], [0.016, 2.878, 15.988], [3.092, 7.368, 17.89], [0.018, 0.509, 17.889], [0.016, 5.972, 17.894], [3.092, 1.912, 17.894], [3.095, 4.994, 19.807], [0.012, 2.876, 19.799], [4.618, 8.326, 20.514], [1.568, 8.325, 20.514]]}, "structure_relaxed_in_r2scan": {"lattice_angstrom": [[6.157, 0.0, 0.0], [0.0, 8.707, 0.0], [-3.06, -0.045, 34.174]], "species": ["Sn", "Sn", "Sn", "Sn", "Y", "Y", "Y", "Y", "C", "C", "C", "C", "Si", "Si", "Si", "Si", "Si", "Si", "C", "Si", "C", "Si", "C", "C", "Si", "C", "Si", "C", "Si", "C", "Si", "C", "Si", "C", "Si", "C", "Si", "C", "Si", "C", "Si", "C", "Si", "C", "Si", "C", "Si", "C", "Si", "C", "Si", "C", "Si", "C", "Si", "C", "Si", "C", "Si", "C", "Si", "C", "Si", "C", "Si", "C", "Si", "C", "Si", "C", "Si", "C", "Si", "C", "Si", "C", "Si", "C", "Si", "C", "Si", "C", "Si", "C", "Si", "C", "Si", "C", "Si", "Si", "Si", "Si", "C", "C", "C", "C", "C", "C", "C", "Si", "C", "Si", "Si", "Si", "Si", "Si", "Si", "Si", "C", "C", "C", "C", "Y", "Y", "Y", "Y", "Sn", "Sn", "Sn", "Sn", "Y", "Y", "Y", "Y", "Sn", "Sn", "Y", "Y", "Y", "Y", "Y", "Y"], "cartesian_positions_angstrom": [[3.071, 5.714, -13.167], [-0.006, 2.389, -12.997], [-0.011, 6.631, -11.678], [3.069, 1.555, -11.579], [3.063, 7.402, -10.623], [4.591, 4.102, -10.528], [1.556, 4.106, -10.527], [-0.012, 0.691, -10.227], [0.0, 3.216, -8.614], [3.078, 3.326, -8.535], [0.007, 7.67, -8.455], [3.084, 7.621, -8.382], [1.515, 6.586, -8.448], [4.652, 6.591, -8.455], [4.551, 2.213, -8.384], [1.607, 2.211, -8.387], [0.001, 4.326, -6.978], [3.08, 4.374, -6.964], [1.523, 5.417, -6.943], [3.081, 8.691, -6.924], [4.636, 5.418, -6.948], [0.003, -0.008, -6.935], [4.613, 1.087, -6.902], [1.549, 1.087, -6.903], [4.624, 6.525, -5.396], [3.08, 3.279, -5.399], [4.614, 2.189, -5.376], [3.079, 7.612, -5.376], [1.534, 6.524, -5.395], [6.158, 3.262, -5.407], [1.545, 2.189, -5.376], [6.158, 7.622, -5.382], [0.0, 0.0, -3.848], [4.618, 5.442, -3.848], [0.0, 4.354, -3.848], [4.618, 1.088, -3.848], [3.079, 0.0, -3.848], [1.539, 5.442, -3.848], [3.079, 4.354, -3.848], [1.539, 1.088, -3.848], [1.539, 2.177, -2.309], [0.0, 7.619, -2.309], [1.539, 6.531, -2.309], [0.0, 3.265, -2.309], [4.618, 2.177, -2.309], [3.079, 7.619, -2.309], [4.618, 6.531, -2.309], [3.079, 3.265, -2.309], [3.079, 4.354, -0.77], [1.539, 1.088, -0.77], [3.079, 0.0, -0.77], [1.539, 5.442, -0.77], [6.157, 4.354, -0.77], [4.618, 1.088, -0.77], [6.157, 0.0, -0.77], [4.618, 5.442, -0.77], [4.618, 6.531, 0.77], [3.079, 3.265, 0.77], [4.618, 2.177, 0.77], [3.079, 7.619, 0.77], [1.539, 6.531, 0.77], [0.0, 3.265, 0.77], [1.539, 2.177, 0.77], [0.0, 7.619, 0.77], [0.0, 0.0, 2.309], [4.618, 5.442, 2.309], [0.0, 4.354, 2.309], [4.618, 1.088, 2.309], [3.079, 0.0, 2.309], [1.539, 5.442, 2.309], [3.079, 4.354, 2.309], [1.539, 1.088, 2.309], [1.539, 2.177, 3.848], [0.0, 7.619, 3.848], [1.539, 6.531, 3.848], [0.0, 3.265, 3.848], [4.618, 2.177, 3.848], [3.079, 7.619, 3.848], [4.618, 6.531, 3.848], [3.079, 3.265, 3.848], [3.079, 4.351, 5.4], [1.538, 1.086, 5.387], [3.079, -0.005, 5.39], [1.541, 5.439, 5.391], [0.0, 4.355, 5.394], [4.619, 1.086, 5.386], [0.0, -0.009, 5.388], [4.616, 5.439, 5.392], [4.624, 2.183, 6.917], [1.533, 2.183, 6.918], [1.545, 6.519, 6.939], [4.612, 6.519, 6.941], [3.079, 7.616, 6.924], [0.0, 7.606, 6.919], [0.0, 3.276, 6.942], [3.079, 3.255, 6.952], [4.626, 1.08, 8.444], [1.532, 1.08, 8.445], [1.557, 5.41, 8.488], [3.078, -0.014, 8.477], [4.601, 5.411, 8.492], [0.0, 8.684, 8.468], [0.0, 4.367, 8.509], [3.079, 4.318, 8.524], [4.687, 2.203, 9.928], [1.475, 2.202, 9.93], [1.567, 6.58, 9.993], [4.587, 6.584, 9.999], [6.155, 7.614, 9.929], [3.075, 7.662, 9.996], [0.003, 3.315, 10.08], [3.081, 3.207, 10.159], [3.093, 0.674, 11.773], [1.525, 4.089, 12.074], [4.648, 4.083, 12.076], [0.017, 7.381, 12.172], [0.013, 1.534, 13.127], [3.093, 6.608, 13.221], [3.087, 2.356, 14.546], [0.01, 5.682, 14.714], [1.566, 8.393, 15.242], [4.614, 8.395, 15.241], [3.089, 5.067, 15.937], [0.011, 2.945, 15.939], [3.089, 7.486, 17.861], [0.01, 0.545, 17.862], [0.01, 6.012, 17.862], [3.089, 1.99, 17.862], [3.088, 5.055, 19.779], [0.01, 2.934, 19.79], [4.611, 8.381, 20.481], [1.564, 8.382, 20.482]]}}], "notes_on_the_results": {"notes": ["the search could add or remove atoms at the chemical potentials given, as if from a reservoir, and the interface energy includes what that gained; had the two crystals been their only source, with pure elements left over, the same cells would give 2.01 J/m², or less if those elements reacted in turn"]}, "run_times": ["structure search with the learned potential PET-MAD (132 atoms): 881 s on 16 vCPUs (AMD EPYC).", "r²SCAN relaxation in our DFT code (132 atoms): 95 s on 16 vCPUs (AMD EPYC).", "r²SCAN single point in our DFT code (132 atoms): 160 s on 16 vCPUs (AMD EPYC)."]}